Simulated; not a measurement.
{"formula": "HfTe4Cl6", "space_group": "P-1", "property": "refractive index and optical absorption", "method": {"name": "r²SCAN+rVV10 by independent particles, moved to HSE06's gap, without excitons, local fields, phonons or spin–orbit coupling", "program": "dft", "known_error": "In our tests on three crystals of molecules or rare-gas atoms the refractive index was 6 to 9% too high, partly because their relaxed cells are denser than the measured ones."}, "notes": ["If p, d or f levels of Te form a band edge, spin–orbit coupling mixes them, which can brighten a weak or forbidden transition, though not one that parity forbids, and can shrink the spread between polarisations.", "The onsets rest on HSE06's gap, which is too narrow in such crystals, and leave out excitons, which lower a real edge and so take back much of that error, or reverse it. In our two tests, that gap lay 0.3 and 0.4 eV above the measured edge of absorption.", "Coordinates of k are in the reciprocal axes of the conventional cell."], "caution": "Some of these results are doubtful; see the notes after them.", "structure": {"cell": {"a": 6.672, "b": 6.707, "c": 8.035, "alpha": 73.62, "beta": 76.56, "gamma": 85.37}, "sites": [["Hf", "1a", 0, 0, 0], ["Te", "2i", 0.2731, 0.681, 0.451], ["Te", "2i", 0.4894, 0.5849, 0.7092], ["Cl", "2i", 0.122, 0.641, 0.1111], ["Cl", "2i", 0.211, 0.0178, 0.7001], ["Cl", "2i", 0.2814, 0.1317, 0.0803]], "relaxed_in": "r²SCAN+rVV10", "starting_structure": "a measured one from the Crystallography Open Database"}, "values": {"refractive_index_at_long_wavelengths": 2.61, "electronic_permittivity": 6.79, "refractive_index_at_589_nm": 1.47, "refractive_index_at_589_nm_by_polarisation": {"at 14° from c": 0.93, "nearly perpendicular to the bc plane": 1.66, "at 30° from b": 2.22}, "birefringence_at_long_wavelengths": 0.89, "birefringence_at_589_nm": 1.289, "abbe_number": null, "onset_of_direct_absorption_at_1_per_μm_eV": 1.44, "onset_above_band_gap_eV": 0.01, "onset_of_direct_absorption_at_10_per_μm_eV": 1.59, "direct_absorption_at_589_nm_per_μm": 20, "efficiency_of_an_ideal_solar_cell_0.5_μm_thick_by_direct_absorption_percent": 32.5}, "ground_state": {"method": "r²SCAN+rVV10", "program": "dft", "energy_above_hull_meV_per_atom": 6, "magnetic_order": "none"}, "notes_on_the_results": {"notes": ["Every transition is moved up by 0.35 eV, which makes the least direct gap 1.43 eV, as in HSE06. That is also its band gap.", "The transition across r²SCAN+rVV10's least direct gap, at the zone-boundary point k = (0.5, 0, 0), is weak: its Kane energy 2|p|²/m is 0.64 eV, as a mean over polarisations. The first transition at that point whose mean Kane energy is 1 eV or more lies 2.34 eV higher.", "Some polarisation reaches 1 per μm at 1.43 eV, and at 1.71 eV all of them do, a spread of 0.28 eV. The first polarisation lies at 45° from a and the last at 32° from b, 87° apart.", "Up to 8 eV, the mean ε₂, smoothed by 0.1 eV, has peaks of 8.5 at 1.8 eV, 1.4 at 3.0 eV, 7.7 at 4.0 eV and 7.5 at 5.6 eV.", "Light of 589 nm lies above the direct gap, so the index there is the real part of a complex one, which we haven't tested and which can change fast with the wavelength. The mean index doesn't rise from 656 nm to 486, where it is 2.53 and 2.21, so it has no Abbe number.", "Sunlight (AM1.5G) offers 31.8 mA/cm² above the band gap of 1.43 eV, of which a film 500 nm thick on a mirror, with no reflection at its front, absorbs 31.2. With only the radiative loss of a perfect absorber with that gap, a film's efficiency would be 32.5%.", "Spin–orbit coupling, which is left out, widens the least direct gap by 0.06 eV, and may move the onsets by as much.", "The remaining notes are on the crystal's structure and ground state.", "In our tests on crystals of molecules, so narrow a gap in r²SCAN+rVV10 was typically 25 to 40% narrower than HSE06's."]}, "run_times": {"this_property": ["HSE06 single point with band energies (11 atoms, 48 k-points, bands at 7 k-points): 24 s on 32 vCPUs (Intel Xeon).", "r²SCAN+rVV10 single point with independent-particle optics (11 atoms, 60 k-points, 130 bands, k·p interpolation between the k-points): 35 s on 16 vCPUs (Intel Xeon).", "r²SCAN+rVV10 single point with independent-particle optics (11 atoms, 60 k-points, 1 k-point for the optics, 23 empty bands): 12 s on 16 vCPUs (Intel Xeon).", "Together these used 25 vCPU-minutes."]}}